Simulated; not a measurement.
{"formula": "VCr2Mn", "space_group": "F-43m", "property": "magnetic moments under pressure", "method": {"name": "r²SCAN, from cells of slightly less and more volume with the shape and atoms relaxed, at 0 K", "program": "dft", "known_error": "In our tests of r²SCAN on three strongly magnetic metals, the net moment's fall with pressure was within 12% of the measured one in two of them, but three times too small in YFe₂, and in 29 crystals whose d ln m/d ln V was 1 or more, another meta-GGA found no magnetic order in half, and typically differed by a factor of two in the rest."}, "notes": ["r²SCAN can give V, Cr or Mn moments that are too large, or that the real metal lacks, and may then make it far too soft. In one test, on ten metals in which a third or more of the atoms were of those elements and had at least 1 μB, three bulk moduli were 24 to 43% below the measured ones, and the rest within 18%.", "The remaining notes are on the crystal's structure and ground state.", "r²SCAN puts the magnetic metals Cr, Fe and Co too low in energy beside many of their compounds, so one that has been made can seem unstable, most of all where that element is among its competing phases.", "r²SCAN can give a metal moments that are too large, or that the real one lacks, and can choose the wrong order.", "r²SCAN's large moments on Cr made several metals' volumes over 5% too large in our tests."], "structure": {"cell": {"a": 5.944}, "sites": [["V", "4a", 0, 0, 0], ["Cr", "4b", 0.5, 0.5, 0.5], ["Cr", "4c", 0.25, 0.25, 0.25], ["Mn", "4d", 0.75, 0.75, 0.75]], "relaxed_in": "r²SCAN", "starting_structure": "a calculated one from the Open Quantum Materials Database"}, "values": {"log_moment_slope_with_log_volume": 1.66, "hydrostatic_bulk_modulus_GPa": 101}, "ground_state": {"method": "r²SCAN", "program": "dft", "energy_above_hull_meV_per_atom": 30, "magnetic_order": "ferrimagnetic"}, "notes_on_the_results": {"notes": ["With 2% less and more volume (steps of 0.02 in ln V), and the shape and atoms relaxed, in the same magnetic order, the pressure changes by +2.12 and −1.94 GPa, which is a bulk modulus of 101 GPa.", "The integral of the spin density's size, which is 2.64 μB per atom, changes by −3.41% when squeezed and by +3.24% when stretched, so d ln m/d ln V is 1.66. The net moment changes by −0.010 and +0.009 μB per formula unit."]}, "run_times": {"this_property": ["r²SCAN relaxation in a fixed cell, 3 runs (4 atoms, 16×16×16 k-mesh, spin-polarised, 1 step): 5 to 12 s each on 16 vCPUs, summing to 28 s."]}}